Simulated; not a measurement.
{"formula": "AgCoS2", "space_group": "R-3m", "property": "Seebeck coefficient against doping and temperature", "of": {"carriers": "electrons"}, "method": {"name": "Boltzmann equation at a constant relaxation time, on HSE06's bands with spin–orbit coupling, as our own script fitted them to its levels and r²SCAN's", "program": "The DFT code and BoltzTraP2 26.3.1", "known_error": "In our tests on 16 doped crystals with gaps under 1 eV in r²SCAN, it missed 66 measured coefficients by 20 μV/K in the median, and nine in ten by under 70."}, "notes": ["BoltzTraP2 interpolated the bands from 428 k-points that symmetry leaves distinct, and misses further points near the edges by about 1 meV.", "Each mass is that of one parabolic band with as many electrons and the same conductivity or Seebeck coefficient.", "The values without an axis are for grains of all orientations side by side.", "While one sign of carrier conducts, the coefficient depends on how the relaxation time changes with energy, and not on its length. The second set of values has scattering in proportion to the density of states, which in doped crystals missed measurements by more, nearly always falling short, and sometimes had the wrong sign.", "Doping only moves the Fermi level in the static crystal's bands, which is crude at 10²¹ per cm³. Phonon drag and polarons are left out, and whether the crystal can be so doped or so heated isn't calculated.", "The remaining notes are on the crystal's structure and ground state.", "r²SCAN puts Cu's and Ag's filled d levels too high, so such a compound's gap is typically 0.6 to 1.1 eV too narrow, and can close."], "caution": "Some of these results are doubtful; see the notes after them.", "values": {"net_doping_per_cm3": [1e+18, 1e+19, 1e+20, 1e+21], "seebeck_coefficient_microvolt_per_K": {"300 K": [-558, -361, -176, -60], "600 K": [-658, -460, -268, -119], "900 K": [-719, -528, -333, -164]}, "seebeck_coefficient_with_scattering_by_density_of_states_microvolt_per_K": {"300 K": [-503, -308, -132, -7], "600 K": [-592, -395, -203, -47], "900 K": [-636, -450, -255, -89]}, "seebeck_coefficient_by_axis_microvolt_per_K": {"a": {"300 K": [-558, -361, -176, -63], "600 K": [-660, -462, -270, -123], "900 K": [-721, -532, -337, -168]}, "c": {"300 K": [-558, -361, -175, -57], "600 K": [-655, -457, -264, -112], "900 K": [-716, -522, -326, -156]}}, "conductivity_over_relaxation_time_1e18_per_ohm_m_s": {"300 K": [0.06, 0.6, 5.9, 53], "600 K": [0.057, 0.57, 5.6, 51], "900 K": [0.053, 0.53, 5.2, 48]}, "conductivity_over_relaxation_time_by_axis_1e18_per_ohm_m_s": {"a": {"300 K": [0.056, 0.56, 5.5, 50], "600 K": [0.053, 0.53, 5.3, 48], "900 K": [0.051, 0.5, 5.0, 47]}, "c": {"300 K": [0.068, 0.68, 6.7, 59], "600 K": [0.064, 0.64, 6.3, 55], "900 K": [0.058, 0.58, 5.7, 51]}}, "undoped_seebeck_coefficient_microvolt_per_K": {"600 K": -406, "900 K": -302}, "undoped_seebeck_coefficient_with_scattering_by_density_of_states_microvolt_per_K": {"600 K": 15, "900 K": -21}, "undoped_seebeck_coefficient_by_axis_microvolt_per_K": {"a": {"600 K": -287, "900 K": -203}, "c": {"600 K": -648, "900 K": -524}}, "undoped_conductivity_over_relaxation_time_1e18_per_ohm_m_s": {"600 K": 6e-05, "900 K": 0.0065}, "undoped_conductivity_over_relaxation_time_by_axis_1e18_per_ohm_m_s": {"a": {"600 K": 6.1e-05, "900 K": 0.0068}, "c": {"600 K": 5.9e-05, "900 K": 0.0061}}, "undoped_carriers_of_each_sign_per_cm3": {"600 K": 710000000000000.0, "900 K": 8.1e+16}, "fermi_level_above_the_conduction_band_bottom_eV": {"300 K": [-0.1, -0.04, 0.03, 0.2], "600 K": [-0.26, -0.14, -0.01, 0.18], "900 K": [-0.45, -0.27, -0.08, 0.14]}, "conductivity_mass_in_electron_masses": {"300 K": [0.47, 0.47, 0.47, 0.53], "600 K": [0.5, 0.5, 0.5, 0.56], "900 K": [0.53, 0.53, 0.54, 0.58]}, "seebeck_mass_in_electron_masses": {"300 K": [1.6, 1.6, 1.7, 2.1], "600 K": [1.8, 1.8, 1.8, 2.2], "900 K": [2.0, 2.0, 2.1, 2.3]}, "highest_power_factor_over_relaxation_time_1e10_W_per_m_K2_s": {"300 K": 19, "600 K": 71, "900 K": 130}, "doping_at_that_power_factor_per_cm3": {"300 K": 2e+20, "600 K": 1e+21, "900 K": 1e+21}, "seebeck_coefficient_at_that_power_factor_microvolt_per_K": {"300 K": -128, "600 K": -119, "900 K": -164}, "gap_of_these_bands_eV": 1.23}, "structure": {"cell": {"a": 3.349, "c": 21.201}, "sites": [["Ag", "3a", 0, 0, 0], ["Co", "3b", 0, 0, 0.5], ["S", "6c", 0, 0, 0.1125]], "relaxed_in": "r²SCAN", "starting_structure": "a calculated one from the Open Quantum Materials Database"}, "ground_state": {"method": "r²SCAN", "program": "dft", "energy_above_hull_meV_per_atom": 0, "magnetic_order": "none"}, "notes_on_the_results": {"notes": ["The bands are r²SCAN's, corrected by a fit to HSE06's own levels at 62 k-points. Near the edges the fit misses a point that is left out of it by about 6 meV, on average.", "The bands have a gap of 1.23 eV, against a gap of 0.58 eV in r²SCAN with spin–orbit coupling.", "Within 0.3 eV of their bottom, the conduction bands have minima at a point near k = (0, 0.31, 0.92) (6 valleys) and at a point near k = (0.23, 0.23, 0) (6 valleys, 0.23 eV higher). Here k is in the reciprocal axes of the conventional cell. Valleys with a barrier of under 15 meV between them count as one.", "At 900 K and light doping, the undoped crystal's own electrons and holes shrink the second set's values, which then hang on the gap.", "The undoped values hang on the gap, and the coefficient above all on the assumption that electrons and holes have the same relaxation time. At 600 K the two sets disagree even in its sign, so the bands alone don't settle it. At 600 and 900 K they hold only for a perfect crystal, since a real one's defects can outnumber so few carriers. At 600 K the coefficient can be tens of μV/K off, since the sums count no state over 18 kT from the Fermi level. At 300 K the gap is too wide for the sums to give them.", "The highest power factor is sought among the dopings of 10¹⁷ to 10²¹ per cm³ that give the coefficient the carriers' own sign, and leave the Fermi level within 0.5 eV of the gap. At 600 and 900 K it is still rising at one of those limits."]}, "run_times": {"this_property": ["r²SCAN+SOC single point with band energies, 4 runs (4 atoms, 338 k-points): from 13 s (bands at 14 k-points) to 21 s (bands at 80 k-points) on 4 vCPUs, summing to 67 s.", "r²SCAN+SOC single point with band energies, 2 runs (4 atoms, 338 k-points): 11 s (bands at 128 k-points) and 13 s (bands at 217 k-points) on 16 vCPUs (AMD EPYC).", "Gaussian-process model of a hybrid's correction to the bands, 3 runs: 1 to 2 s each on 4 vCPUs (Intel Xeon), summing to 5 s.", "HSE06+SOC single point with band energies, 2 runs (4 atoms, 100 k-points, light settings): 36 s (bands at 20 k-points) and 47 s (bands at 28 k-points) on 16 vCPUs (AMD EPYC).", "BoltzTraP2, band interpolation and Boltzmann transport (4 atoms, 4 bands, 428 irreducible k-points): 8 s on 4 vCPUs (Intel Xeon).", "BoltzTraP2, band interpolation and search for valleys (4 atoms, 4 bands, 428 irreducible k-points): 7 s on 4 vCPUs (Intel Xeon).", "Together these used 34 vCPU-minutes."]}}